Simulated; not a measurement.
{"formula": "Nb3Br8", "space_group": "R-3m", "property": "relaxed structure and ground state", "method": {"name": "B3LYP", "program": "dft", "in_general": "The crystal is relaxed with density functional theory in a plane-wave PAW code, using B3LYP, a hybrid functional that was fitted to molecules, with a fifth of exact exchange, with spin. DFT starts from a learned potential's guess (PET-MAD or PET-OMat) where that lies near the starting structure, and from the starting structure too where the guess goes far. A few collinear magnetic orders are tried wherever a moment survives, and the relaxation keeps the starting symmetry unless such an order lowers it. All this is at 0 K, for perfectly ordered crystals, without zero-point energy, spin–orbit coupling, a Hubbard U or long-range dispersion forces. Here r²SCAN relaxes each crystal first and searches its magnetic orders. B3LYP then relaxes it again on a coarser k-mesh, and its energy is corrected to the usual mesh by the change that r²SCAN shows between the two. In HSE06, where we tested it, that leaves an error of about 2 meV per atom in an insulator, and up to 20 in a metal. Where both functionals give a crystal no moments and a gap of over 0.15 eV, and r²SCAN shows that the coarser mesh displaces its structure, that is corrected in the same way."}, "caution": "Some of these results are doubtful; see the notes after them.", "values": {"volume_Å3_per_atom": 44.13, "density_g_per_cm3": 3.14, "formation_energy_eV_per_atom": -1.118, "band_gap_eV": 1.56, "least_direct_gap_eV": 1.64, "magnetic_order": "antiferromagnetic", "net_spin_moment_μB_per_formula_unit": 0.0, "largest_atomic_spin_moment_μB": 0.19}, "structure": {"cell": {"a": 7.237, "c": 64.212}, "sites": [["Nb", "18h", 0.1328, 0.8672, 0.4097], ["Br", "6c", 0, 0, 0.2349], ["Br", "6c", 0, 0, 0.3784], ["Br", "18h", 0.1655, 0.8345, 0.946], ["Br", "18h", 0.1638, 0.8362, 0.5627]], "relaxed_in": "B3LYP", "starting_structure": "a measured one from the Crystallography Open Database", "before_relaxation": {"space_group": "R-3m", "cell": {"a": 7.08, "c": 38.975}, "sites": [["Nb", "18h", 0.1357, 0.8643, 0.4159], ["Br", "6c", 0, 0, 0.2152], ["Br", "6c", 0, 0, 0.3648], ["Br", "18h", 0.163, 0.837, 0.9545], ["Br", "18h", 0.1663, 0.8337, 0.5398]]}}, "measured": ["The calculation began from the structure of COD 1539108 (Journal of the Less-Common Metals 11, 31, 1966)."], "notes_on_the_results": {"notes": ["Relaxed Nb₃Br₈: space group R-3m, 22 atoms in the primitive cell, 44.13 Å³ per atom, 3.14 g/cm³", "Neighbours: Nb has 6 Br at 2.59 to 2.89 Å and 2 Nb at 2.88 Å [NbBr₆ octahedron, uneven bonds, angles 78 to 112°]. Br1 has 3 Nb at 2.89 Å. Br2 has 3 Nb at 2.61 Å. Br3 has 2 Nb at 2.74 Å (105° apart). Br4 has 2 Nb at 2.59 Å (68° apart).", "The strongest bonds, judged by their lengths, form layers, and the shortest contact between those is Br–Br at 6.70 Å.", "Formation energy: −1.118 eV per atom, from bcc Nb (space group Im-3m) and solid Br₂ (space group Cmce).", "Magnetism: undecided, since B3LYP can't rank its best parallel and opposed orders. The results here are for the one that is antiferromagnetic, with no net moment. Spins are parallel out to 9.03 Å, and opposed in all of the Nb–Nb pairs at 9.84 Å and in none at 10.12 Å. The spins form alternating (001) layers, 9.8 to 11.6 Å apart. The moments within atomic spheres, whose radii are about 0.4 of each atom's shortest bond and so grow with it, are Nb ±0.19 μB. r²SCAN searched the magnetic orders from 17 collinear starts, and its best with opposed spins was then relaxed in B3LYP too. In B3LYP that lies within 0.1 meV per Nb of parallel spins, which is too little to rank them. The order that can't be ranked against this one has a net moment. In r²SCAN itself, the best order with opposed spins lies 7.3 meV per Nb below parallel spins.", "r²SCAN had relaxed the crystal to 27.15 Å³ per atom.", "Band gap (B3LYP): 1.56 eV, indirect, from the zone-boundary point k = (0, 0, 1.5) to the zone-boundary point k = (0, 0.5, 1). The least direct gap is 1.64 eV, at a point near k = (0.33, 0.33, 0.5). On this structure r²SCAN's gap is 0.65 eV, and its least direct gap is 0.71 eV. Here k is in the reciprocal axes of the conventional cell."], "on_the_method": {"caveats": ["Its layers, chains or molecules are all but unbound in this functional, so its volume probably depends on where the relaxation stopped."]}}, "run_times": {"this_calculation": ["r²SCAN single point, 8 runs (22 atoms): from 7 s (25 k-points, light settings) to 17 s (16 k-points, spin-polarised, cell with vacuum) on 4 vCPUs (AMD EPYC), summing to 1.8 min.", "r²SCAN single point, 17 runs (spin-polarised): from 8 s (22 atoms, 25 k-points, light settings) to 30 s (44 atoms, 18 k-points, light settings) on 16 vCPUs, summing to 4.3 min.", "r²SCAN relaxation, 3 runs (22 atoms, spin-polarised): from 18 s (81 k-points, 2 steps) to 25 s (81 k-points, 5 steps) on 16 vCPUs (AMD EPYC), summing to 66 s.", "B3LYP single point, 2 runs (22 atoms, 16 k-points, spin-polarised): 41 s to 2.8 min each on 16 vCPUs (AMD EPYC).", "B3LYP single point (22 atoms, 16 k-points, spin-polarised, cell with vacuum): 1.9 min on 32 vCPUs (Intel Xeon).", "PBEsol+U single point, 2 runs (22 atoms, 4 k-points, spin-polarised): 7 s each on 4 vCPUs (AMD EPYC).", "B3LYP single point, 2 runs (22 atoms, 16 k-points, spin-polarised): 4.8 to 6.8 min each on 16 vCPUs.", "B3LYP relaxation, 2 runs (22 atoms, 16 k-points, spin-polarised): 9.6 min (17 steps) and 10 min (18 steps) on 16 vCPUs (AMD EPYC).", "B3LYP relaxation, 2 runs (22 atoms, 16 k-points, spin-polarised, cell with vacuum, 2 steps): 59 s to 2.2 min each on 32 vCPUs.", "r²SCAN single point with band energies, 2 runs (22 atoms, 49 k-points, spin-polarised, cell with vacuum): 48 s (bands at 21 k-points) and 72 s (bands at 29 k-points) on 16 vCPUs.", "B3LYP single point with band energies (22 atoms, 16 k-points, bands at 3 k-points, spin-polarised, cell with vacuum): 2.2 min on 32 vCPUs (AMD EPYC).", "Together these used 15 vCPU-hours."]}}